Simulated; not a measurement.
{"formula": "LaInGeSe4", "space_group": "P2_1", "property": "Bader charges", "method": {"name": "r²SCAN+rVV10, with Bader's analysis of the density", "program": "our DFT code", "known_error": "In our tests on over 100 crystals, our DFT code's and VASP's mean charges of an element differed by 0.01 e in the median, and by about 0.3 e at most, in perchlorates, where our DFT code's match a calculation with all the electrons."}, "notes": ["Sites are numbered by element in the order of the structure's list, and are given only where an element's atoms differ by 0.05 e or more.", "A Bader charge is not an oxidation state: in a salt it's usually smaller, and in an alloy it also counts how the atoms share the space.", "Our own script averages the atoms' charges, and gives any maximum of the density on a bond between two like atoms of a non-metal or metalloid to those atoms.", "The remaining notes are on the crystal's structure and ground state.", "The gap in r²SCAN+rVV10 is typically 20 to 30% too narrow, by our tests."], "values": {"mean_charges_e": {"La": 1.86, "In": 0.69, "Ge": 0.96, "Se": -0.88}, "charges_of_unlike_sites_e": {"Se1": -0.88, "Se2": -0.88, "Se3": -0.92, "Se4": -0.83}, "mean_basin_volumes_Å3": {"La": 22.1, "In": 28.7, "Ge": 14.9, "Se": 33.3}}, "structure": {"cell": {"a": 6.873, "b": 7.046, "c": 8.628, "beta": 107.65}, "sites": [["La", "2a", 0.2317, 0, 0.0564], ["In", "2a", 0.2707, 0.9546, 0.5669], ["Ge", "2a", 0.2169, 0.5259, 0.8073], ["Se", "2a", 0.0089, 0.2539, 0.7678], ["Se", "2a", 0.0261, 0.2739, 0.2442], ["Se", "2a", 0.4151, 0.5683, 0.0836], ["Se", "2a", 0.4182, 0.5396, 0.6311]], "relaxed_in": "r²SCAN+rVV10", "starting_structure": "a calculated one from the Open Quantum Materials Database"}, "ground_state": {"method": "r²SCAN+rVV10", "program": "our DFT code", "energy_above_hull_meV_per_atom": 120, "magnetic_order": "none"}, "run_times": {"this_property": ["Our DFT code, r²SCAN+rVV10 single point with Bader charges (14 atoms, 96 k-points): 27 s on 16 vCPUs (AMD EPYC)."]}}